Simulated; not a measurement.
{"formula": "ZrMn2CP", "space_group": "Cmcm", "property": "relaxed structure and formation energy", "method": {"name": "r²SCAN", "program": "dft", "known_error": "On magnetic metals in our tests, it missed measured formation enthalpies by 0.08 eV per atom and volumes by 2% on average. Its competing phases and elements may have used any of our builds. Put on one zero, their energies agreed within 0.13 meV per atom in nine of ten, but about one magnetic run in fifty ended in another state."}, "notes": ["A learned potential took the relaxation's first steps, and DFT finished it. No distortion of lower symmetry was looked for, except any that an order of spins or orbitals brings, so the crystal may be unstable against one.", "The hull is built from a list of measured and predicted phases of these elements, in the same method. Most of those were relaxed by a learned potential and then loosely by DFT, which in a few left the potential's cell as it was.", "In our tests the cohesive energies of 22 transition metals missed by 0.4 eV per atom on average, and a compound carries its elements' errors in proportion.", "The states at the Fermi level are averaged over about 0.1 eV.", "Our list of phases has no other structure of this formula, so none was compared.", "r²SCAN can give a metal moments that are too large, or that the real one lacks, and can choose the wrong order."], "structure": {"cell": {"a": 3.436, "b": 10.865, "c": 6.766}, "sites": [["Zr", "4c", 0, 0.4681, 0.25], ["Mn", "8f", 0, 0.1669, 0.0553], ["C", "4a", 0, 0, 0], ["P", "4c", 0, 0.7411, 0.25]], "relaxed_in": "r²SCAN", "before_relaxation": {"source": "a calculated one, made by putting other elements into a structure from the Materials Project or the Crystallography Open Database and relaxing it with the learned potential PET-OMat", "space_group": "Cmcm", "cell": {"a": 3.547, "b": 10.316, "c": 6.617}, "sites": [["Zr", "4c", 0, 0.4566, 0.25], ["Mn", "8f", 0, 0.1702, 0.0592], ["C", "4a", 0, 0, 0], ["P", "4c", 0, 0.7337, 0.25]]}}, "values": {"formation_energy_eV_per_atom": -0.671, "energy_above_hull_meV_per_atom": 66, "cohesive_energy_eV_per_atom": 5.3, "band_gap_eV": 0.0, "states_at_fermi_level_per_eV_per_atom": 0.5, "unenhanced_sommerfeld_coefficient_mJ_per_K2_per_mol_of_atoms": 1.18, "density_g_per_cm3": 6.42, "volume_Å3_per_atom": 12.63, "magnetic_order": "antiferromagnetic", "kind_of_order_is_decided_in_this_method": true, "net_moment_μB_per_formula_unit": 0.0, "dimensions_of_bonding": 3, "is_polar": false, "nearest_neighbours_Å": {"Mn–C": 1.85, "Mn–P": 2.3, "Zr–C": 2.44}, "neighbours": {"Zr": "4 C at 2.44 Å, 3 P (1 at 2.97 and 2 at 3.01 Å), 8 Mn at 3.06 Å and 4 Zr (2 at 3.44 and 2 at 3.45 Å)", "Mn": "1 C at 1.85 Å, 3 P (1 at 2.30 and 2 at 2.31 Å), 3 Mn (2 at 2.60 and 1 at 2.63 Å) and 4 Zr at 3.06 Å [MnCP₃ tetrahedron, angles 96 to 117°]", "C": "2 Mn at 1.85 Å (180° apart) and 4 Zr at 2.44 Å", "P": "6 Mn (2 at 2.30 and 4 at 2.31 Å) and 3 Zr (1 at 2.97 and 2 at 3.01 Å)"}, "lowest_mixture_of_other_formulas": [{"formula": "Zr2Mn12P7", "space_group": "P-6", "share_of_atoms": 0.6, "formation_energy_eV_per_atom": -0.74, "structure_is_by_analogy": true}, {"formula": "ZrC", "space_group": "Fm-3m", "share_of_atoms": 0.286, "formation_energy_eV_per_atom": -1.003, "structure_is_from": "the Materials Project"}, {"formula": "Mn2C", "space_group": "Pnnm", "share_of_atoms": 0.086, "formation_energy_eV_per_atom": -0.077, "structure_is_by_analogy": true}, {"formula": "C", "share_of_atoms": 0.029}], "energy_above_that_mixture_meV_per_atom": 66}, "notes_on_the_results": {"notes": ["Through its 4 C and 3 P, Zr shares faces with 2 Zr, edges with 2 Zr and 10 Mn, and corners with 8 Zr and 6 Mn. Through its 1 C and 3 P, Mn shares edges with 5 Zr and 3 Mn, and corners with 3 Zr and 10 Mn (Mn–P/C–Mn 96 to 180°).", "The formation energy is relative to ω-Zr (lower in r²SCAN than its usual form), antiferromagnetic δ-Mn (lower in r²SCAN than its usual form), graphite and black P (measured enthalpies usually start from red P or else from white P, which lies higher)."]}, "run_times": {"relaxation_and_ground_state": ["The learned potential PET-OMat, first guess at the structure, which DFT may not use (10 atoms): 8 s on 4 vCPUs (AMD EPYC).", "r²SCAN single point, 8 runs (10 atoms): from 11 s (400 k-points, light settings) to 31 s (400 k-points, spin-polarised, light settings) on 4 vCPUs (AMD EPYC), summing to 3.0 min.", "r²SCAN single point, 14 runs (spin-polarised): from 10 s (10 atoms, 400 k-points, light settings) to 30 s (20 atoms, 336 k-points) on 16 vCPUs (AMD EPYC), summing to 4.4 min.", "r²SCAN relaxation, 4 runs (spin-polarised): from 26 s (10 atoms, 324 k-points, 11 steps) to 38 s (20 atoms, 162 k-points, 8 steps) on 16 vCPUs (AMD EPYC), summing to 2.0 min.", "r²SCAN single point (20 atoms, 200 k-points, spin-polarised, light settings): 32 s on 16 vCPUs (AMD EPYC).", "r²SCAN single point with band energies (20 atoms, 336 k-points, bands at 170 k-points, spin-polarised): 49 s on 16 vCPUs (AMD EPYC).", "Together these used 2.3 vCPU-hours."]}}